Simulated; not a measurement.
{"formula": "CaMgCrO4F", "space_group": "C2/c", "property": "orbital make-up of the electronic states", "method": {"name": "r²SCAN+U (U = 1 eV on Cr), with Löwdin's projections of the states", "program": "our DFT code", "known_error": "In our tests on eleven compounds of Cr to Ni, VASP's U, which acts on other orbitals than our DFT code's, gave the d states 1 to 9 points more of the valence edge, in one made the lowest empty state another band's, and moved the d states' centre up by up to 0.4 eV and the anion's p down by up to 0.6 in the five where those were compared, while another choice of orbitals often changes a share by 10 to 60% of itself."}, "notes": ["Our DFT code projects the states on free atoms' orbitals, made orthogonal by Löwdin's method, and our own script averages over energy, so counts and shares are approximate.", "A shell's centre is the mean energy of the middle 80% of its filled states, over all its element's atoms, and its marks are the means around their 10% and 90% points. Its count includes its share of the bonds, so a formally empty shell has one too.", "What a shell has below the lowest energy that is counted, as in the 2s bands of N, O and F, is left out, so its count can be short.", "Energies are from the valence-band top, and states are counted down to −12 eV. A shell may have gaps between its marks, so its centre is a mean and needn't be a level. Weight in a distant band can pull a mark far out, and the centre too.", "The U lowers the filled states of the shell that it acts on and raises the empty ones, so these figures depend on its size.", "The shares of the highest filled and the lowest empty state are means over any states that are degenerate with them. Those within 0.3 eV can differ, since a flatter band nearby can outweigh that state.", "The rest of the states lies in shells that aren't named, such as most elements' outer s, or in no orbital, as between the atoms. Most metals' empty p shells aren't projected on, so their neighbours' counts and shares take in part of that weight.", "The empty d shell of Ca is projected on for the shares, and not for the counts.", "The d shell of Ca is wide enough to take in part of the neighbours' states, so its weight in the filled states can be too high.", "The remaining notes are on the crystal's structure and ground state.", "r²SCAN+U can choose the wrong magnetic order, or give one to a crystal that really has none."], "caution": "The crystal's structure or ground state is in some doubt; see the notes after the results.", "structure": {"cell": {"a": 6.661, "b": 8.969, "c": 7.075, "beta": 112.92}, "sites": [["Ca", "4e", 0, 0.3323, 0.25], ["Mg", "4a", 0, 0, 0], ["Cr", "4e", 0, 0.6777, 0.25], ["O", "8f", 0.1128, 0.212, 0.6205], ["O", "8f", 0.1742, 0.441, 0.922], ["F", "4e", 0, 0.0813, 0.25]], "relaxed_in": "r²SCAN+U (U = 1 eV on Cr)", "starting_structure": "a calculated one from the Open Quantum Materials Database"}, "values": {"filled_shells": {"Cr 3d": {"electrons_per_atom": 3.9, "centre_eV": -4.84, "lower_mark_eV": -6.0, "upper_mark_eV": -1.3}, "O 2p": {"electrons_per_atom": 5.0, "centre_eV": -3.87, "lower_mark_eV": -5.7, "upper_mark_eV": -2.4}, "F 2p": {"electrons_per_atom": 5.8, "centre_eV": -5.31, "lower_mark_eV": -6.4, "upper_mark_eV": -3.9}}, "shares_within_0.3_eV_of_the_valence_band_top_percent": {"Cr 3d": 47, "O 2p": 45, "Ca 3d": 1, "the rest": 5}, "shares_within_0.3_eV_of_the_conduction_band_bottom_percent": {"Cr 3d": 56, "O 2p": 37, "Ca 3d": 1, "the rest": 6}, "shares_of_the_highest_filled_state_percent": {"O 2p": 47, "Cr 3d": 47, "Ca 3d": 1, "F 2p": 1, "the rest": 5}, "shares_of_the_lowest_empty_state_percent": {"Cr 3d": 57, "O 2p": 34, "Ca 3d": 1, "the rest": 8}}, "ground_state": {"method": "r²SCAN+U", "program": "our DFT code", "energy_above_hull_meV_per_atom": 51, "magnetic_order": "antiferromagnetic", "kind_of_order_is_decided_in_this_method": false}, "notes_on_the_results": {"notes": ["The remaining notes are on the crystal's structure and ground state.", "The magnetic order is undecided, since the lowest states are too close to rank with confidence.", "The gap depends on the order: in r²SCAN+U and on the same k-points, another state, with a net moment of 1.0 μB per formula unit, has a gap that is 0.27 eV narrower.", "The electrons with a U may settle in several states, and this is the lowest that a search found in this cell.", "In our tests on oxides of tetravalent or pentavalent Cr, so narrow a gap in r²SCAN with a U was typically a quarter of HSE06's. So it may be several times too narrow, though the only one that we could set against measurement was too wide."]}, "run_times": {"this_property": ["Our DFT code, r²SCAN+U single point with density of states, 2 runs (16 atoms, 180 k-points, 1,089-point k-mesh for the density of states, spin-polarised): 2.1 to 3.1 min each on 16 vCPUs (AMD EPYC).", "Of these, the runs added for the analysis of the shells (methods run: r²SCAN+U) used 33 vCPU-minutes.", "Of these, the runs added for the analysis of the band edges (methods run: r²SCAN+U) used 50 vCPU-minutes.", "A calculation may also rest on runs that weren't added for it."]}}